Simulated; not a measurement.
{"property": "binding energies and charge levels of a defect pair", "host": "silicon", "formula": "Si", "space_group": "Fd-3m", "defect": "B on a site of Si next to an interstitial Mn", "symbol": "B_Si–Mn_i", "method": "The defects' values and the gaps are calculated by DFT, and not measured. The main ones are the hybrid HSE06's, with r²SCAN's beside them where those were obtained. The program is the DFT code, a plane-wave PAW code, at 420 eV, with one mean-value k-point in each supercell. In every functional the cell is held at r²SCAN's lattice, and the host's sites and the distances between them are r²SCAN's. At each charge r²SCAN relaxed many starts in the small cell (sites, bonds made or broken, spins and random moves), and the best of those in the main cell. HSE06 then relaxed the best few at the charges that might be stable, with further starts where a carrier might settle on one atom. In the main cell the lowest states' energies add r²SCAN's change from that k-point to a 2×2×2 mesh. Charged cells have Kumagai and Oba's correction (Phys. Rev. B 89, 195205), by our own code, with the static permittivity. Band edges are the perfect crystal's in the same functional, a hybrid's from a coarse mesh plus r²SCAN's change to a fine one, and they aren't shifted to the measured gap. As a check of the size, r²SCAN's lowest structures were relaxed again in the large cell. There is no spin–orbit coupling, dispersion term or vibrational energy. Each run's spin is collinear and fixed. Open shells with no net spin were tried only on dangling bonds in a covalent crystal, or where some moments had turned over by themselves. Holes on separate anions were mostly tried only with parallel spins, so their net spin is undecided.", "known_error": "Against 60 measured levels of pairs, most of them in Si and none a deep one in an oxide, this method's HSE06 missed by 0.09 eV on average and by at most 0.42, so close levels or spins may be in the wrong order, and 14 of the 60 came out metastable or at or beyond a band's edge. Against 18 measured binding energies HSE06 missed by 0.21 eV on average and by at most 0.74, nearly always binding too strongly. Other functionals' values weren't checked against measurements. Levels in wide-gap oxides and nitrides are probably less sure, since they move with the share of exact exchange. The large cell moved about 95% of r²SCAN's levels and bindings by 0.09 eV or less, though it tends to move a layered host's further. Searching 61 defects again, with three times the random moves, found a lower state in HSE06 for 5 of them, by 0.2 to 0.5 eV, and at 7 of 183 stable charges.", "definitions": "The two parts are nearest neighbours of their kinds of site, and an interstitial lies beside its partner or on an atom beside it. A binding energy is the separate parts' energy less the pair's, so it's positive where they attract. At a fixed charge the parts share it in the cheapest way that their counted states allow, which may leave a hole (h⁺) or an electron (e⁻) to the crystal. At a given Fermi level each has its own stable charge, and electrons come and go at that level. A neutral defect is the lowest of its neutral state and its charged ones with their carriers given to the crystal, at the band's edge or self-trapped. Each charge has the lowest sites, shape and spin that were found for it, so a level may join states on unlike sites. Levels are thermodynamic. Stable charges, structures and unlabelled values are HSE06's. A level at or just beyond an edge is of a localised state, and may lie inside the real gap, above all where HSE06's is too narrow. Another functional's values are for the same charges, from its own valence band, and may lie outside its own gap. They're left out where no such state was obtained in it, or its lowest isn't counted. A state isn't counted if a carrier has over 30% of its weight spread on the far half of the atoms, so shallow, hydrogen-like levels are missing, and such a donor or acceptor shows as charged across the gap. Nor is one in which the host breaks down at an extreme charge, by joining its anions with more holes than the parts bring or by further atoms leaving their sites, though most that have a milder charge's shape do count, as do most pairs with v_O at +2. Such states weren't searched in full. A state's energy is its cell's less the perfect cell's, with its electrons exchanged at the valence band's top and no reservoir for its atoms. Its nearest atoms are in Å from its middle. An atom's moment is the spin in its share of the cell, which can be a neighbour's dangling bond's. A small v is a vacancy.", "notes_with_values_in_HSE06_unless_they_name_another_method": [], "band_gap_eV": {"HSE06": 1.14, "r2SCAN": 0.77}, "binding_energies": {"at_fixed_charge": [{"reaction": "B_Si(-1) + Mn_i(+2) → B_Si–Mn_i(+1)", "binding_eV": {"HSE06": 0.99, "r2SCAN": 0.97, "r2SCAN_in_the_large_cell": 0.95}}, {"reaction": "B_Si(-1) + Mn_i(+1) → B_Si–Mn_i(0)", "binding_eV": {"HSE06": 0.61, "r2SCAN": 0.64, "r2SCAN_in_the_large_cell": 0.63}}], "by_fermi_level_in_HSE06": [{"fermi_level": "the valence band's top", "reaction": "B_Si(-1) + Mn_i(+2) → B_Si–Mn_i(+1)", "binding_eV": {"HSE06": 0.99}}, {"fermi_level": "mid-gap", "reaction": "B_Si(-1) + Mn_i(+1) → B_Si–Mn_i(+1) + e⁻", "binding_eV": {"HSE06": 0.82}}, {"fermi_level": "the conduction band's bottom", "reaction": "B_Si(-1) + Mn_i(0) → B_Si–Mn_i(0) + e⁻", "binding_eV": {"HSE06": 0.43}}], "between_neutral_defects_in_HSE06": {"binding_eV": {"HSE06": 1.57}, "with_their_carriers_in_the_crystal": ["B_Si(-1)"]}}, "stable_charges_in_HSE06": [1, 0], "charge_transition_levels": [{"transition": "(+1/0)", "above_valence_band_eV": {"HSE06": 0.78, "r2SCAN": 0.37, "r2SCAN_in_the_large_cell": 0.36}, "below_conduction_band_in_HSE06_eV": 0.36}], "levels_at_or_just_beyond_an_edge_in_HSE06": [{"transition": "(0/-1)", "above_valence_band_eV": {"HSE06": 1.24, "r2SCAN": 0.76, "r2SCAN_in_the_large_cell": 0.74}, "below_conduction_band_in_HSE06_eV": -0.1}], "parts_alone": {"B_Si": {"stable_charges_in_HSE06": [-1], "charge_transition_levels": []}, "Mn_i": {"stable_charges_in_HSE06": [2, 1, 0], "charge_transition_levels": [{"transition": "(+2/+1)", "above_valence_band_eV": {"HSE06": 0.41, "r2SCAN": 0.03, "r2SCAN_in_the_large_cell": 0.03}, "below_conduction_band_in_HSE06_eV": 0.74}, {"transition": "(+1/0)", "above_valence_band_eV": {"HSE06": 0.96, "r2SCAN": 0.47, "r2SCAN_in_the_large_cell": 0.46}, "below_conduction_band_in_HSE06_eV": 0.18}]}}, "states": [{"method": "HSE06, with r²SCAN's change to the finer mesh in its energy", "charge": 1, "stable_for_fermi_levels_eV": [0.0, 0.78], "net_spin_μB": 5, "structure": "One B lies on a 4-fold site of Si, with 4 Si at 2.09 to 2.18 Å and 1 Mn at 2.21 Å. One Mn lies between the sites, with 1 B at 2.21 Å and 9 Si at 2.48 to 2.82 Å. Those two atoms are 2.21 Å apart. Its largest moments, in μB, are 4.12 on Mn.", "energy_eV": {"HSE06": -3416.652}, "of_which_Kumagai_Oba_correction_eV": 0.137, "nearest_atoms": ["B 0.64 -0.64 -0.64", "Mn -0.64 0.64 0.64", "Si 1.84 -1.85 -1.84", "Si -0.58 0.58 -1.96", "Si 1.96 0.58 0.58", "Si -0.58 -1.97 0.58", "Si 0.74 2.10 2.10", "Si -2.10 2.10 -0.74", "Si -2.10 -0.74 2.10", "Si -0.72 0.71 3.45", "Si -3.45 0.71 0.72", "Si -0.71 3.45 0.71"], "next_state_found": {"method": "HSE06", "higher_by_eV": {"HSE06": 0.36}, "net_spin_μB": 5, "structure": "One B lies on a 4-fold site of Si, with 4 Si at 2.10 to 2.13 Å and 1 Mn at 2.70 Å. One Mn lies between the sites, with 9 Si at 2.44 to 2.76 Å and 1 B at 2.70 Å. Those two atoms are 2.70 Å apart. Its largest moments, in μB, are 4.16 on Mn."}}, {"method": "HSE06, with r²SCAN's change to the finer mesh in its energy", "charge": 0, "stable_for_fermi_levels_eV": [0.78, 1.14], "net_spin_μB": 4, "structure": "One B lies on a 4-fold site of Si, with 4 Si at 2.07 to 2.15 Å and 1 Mn at 2.25 Å. One Mn lies between the sites, with 1 B at 2.25 Å and 9 Si at 2.41 to 2.81 Å. Those two atoms are 2.25 Å apart. Its largest moments, in μB, are 3.65 on Mn.", "energy_eV": {"HSE06": -3415.868}, "of_which_Kumagai_Oba_correction_eV": 0, "nearest_atoms": ["B 0.65 -0.65 -0.65", "Mn -0.65 0.65 0.65", "Si 1.85 -1.84 -1.85", "Si -0.55 -1.96 0.55", "Si -0.56 0.58 -1.93", "Si 1.93 0.59 0.56", "Si -2.05 -0.70 2.05", "Si -2.10 2.07 -0.74", "Si 0.74 2.08 2.10", "Si -0.70 3.42 0.70", "Si -0.69 0.72 3.46", "Si -3.46 0.72 0.69"], "next_state_found": {"method": "HSE06, with r²SCAN's change to the finer mesh in its energy", "higher_by_eV": {"HSE06": 0.24}, "net_spin_μB": 4, "structure": "One B lies on a 4-fold site of Si, with 4 Si at 2.08 to 2.11 Å. One Mn lies between the sites, with 9 Si at 2.37 to 2.75 Å and 1 B at 2.71 Å. Those two atoms are 2.71 Å apart. Its largest moments, in μB, are 3.65 on Mn."}}, {"method": "HSE06, with r²SCAN's change to the finer mesh in its energy", "charge": -1, "stable_for_fermi_levels_eV": null, "net_spin_μB": 3, "structure": "One B lies on a 4-fold site of Si, with 4 Si at 2.06 to 2.13 Å and 1 Mn at 2.28 Å. One Mn lies between the sites, with 1 B at 2.28 Å and 9 Si at 2.40 to 2.80 Å. Those two atoms are 2.28 Å apart. Its largest moments, in μB, are 3.48 on Mn.", "energy_eV": {"HSE06": -3414.626}, "of_which_Kumagai_Oba_correction_eV": 0.058}], "search": {"charges_tried": [-2, -1, 0, 1, 2], "r2SCAN_relaxations_in_the_small_cell": 255, "r2SCAN_relaxations_in_the_main_cell": 23, "HSE06_relaxations": 7}, "host_crystal": {"lattice": "relaxed in r²SCAN", "primitive_cell_Å": ["0.0000 2.7221 -2.7221", "-2.7221 -2.7221 0.0000", "0.0000 2.7221 2.7221"], "atoms_Å": ["Si -2.0415 0.6805 -2.0416", "Si -0.6805 2.0416 2.0416"], "static_permittivity_in_r2SCAN_xx_yy_zz": [11.7, 11.7, 11.7], "supercells": {"small": {"atoms": 64, "nearest_image_Å": 10.9}, "main": {"atoms": 216, "nearest_image_Å": 16.3, "matrix": [[-3, -6, -3], [-3, 0, 3], [-3, 0, -3]], "k_point": [0.23, -0.23, -0.25]}, "large": {"atoms": 512, "nearest_image_Å": 21.8}}}, "run_times": ["search of many r²SCAN relaxations, four at a time, in the small cell, 9 runs (64 to 65 atoms): 269 to 2,123 s each on 16 vCPUs (AMD EPYC).", "r²SCAN relaxation, in the main cell, 24 runs: 70 to 926 s each on 8 vCPUs (AMD EPYC).", "HSE06 band edges, in the primitive cell (2 atoms): 7 s on 32 vCPUs (AMD EPYC).", "r²SCAN band edges, in the primitive cell, 2 runs (2 atoms): 6 to 14 s each on 32 vCPUs (AMD EPYC).", "HSE06 relaxation, in the main cell, 8 runs: 7 to 25 s each on one H100.", "r²SCAN single point, in the main cell on 2×2×2 k-points, 13 runs: 87 to 436 s each on 16 vCPUs (AMD EPYC).", "r²SCAN single point, in the main cell, 6 runs: 146 to 256 s each on 8 vCPUs (AMD EPYC).", "r²SCAN relaxation, in the large cell: 113 s on 32 vCPUs (AMD EPYC).", "r²SCAN relaxation, in the large cell, 3 runs: 17 to 21 s each on one H100."]}